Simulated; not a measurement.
{"formula": "La2Mg6Sn3", "space_group": "P-62m", "property": "relaxed structure and formation energy", "method": {"name": "r²SCAN", "program": "dft", "known_error": "On alloys and other crystals with few anions or none in our tests, it missed measured formation enthalpies by 0.05 eV per atom and volumes by 1.5% on average. Its competing phases and elements may have used any of our builds. Put on one zero, their energies agreed within 0.13 meV per atom in nine of ten, but about one magnetic run in fifty ended in another state."}, "notes": ["A learned potential took the relaxation's first steps, and DFT finished it. No distortion of lower symmetry was looked for, except any that an order of spins or orbitals brings, so the crystal may be unstable against one.", "The values with spin–orbit coupling rest on a further run, with no atom moved. All the others leave it out.", "The hull is built from a list of measured and predicted phases of these elements, in the same method. Most of those were relaxed by a learned potential and then loosely by DFT, which in a few left the potential's cell as it was.", "The states at the Fermi level are averaged over about 0.1 eV.", "A label such as Mg1 counts that element's sites, in the structure's order.", "The formation energy is relative to double hcp La, hcp Mg and grey Sn.", "Our list of phases has no other structure of this formula, so none was compared.", "r²SCAN puts grey tin, the reference for Sn, about 0.1 eV per atom too far below white tin, the metal (against the real difference in Mehl et al., arXiv:2010.07168). So a metal's formation energy can be about 0.1 eV too high for each Sn atom, as our fit to measured intermetallics also finds, with a wide scatter. That changes its energy above the hull only where elemental Sn is a competing phase."], "values": {"formation_energy_eV_per_atom": -0.455, "energy_above_hull_meV_per_atom": 25, "cohesive_energy_eV_per_atom": 2.99, "band_gap_eV": 0.0, "states_at_fermi_level_per_eV_per_atom": 0.17, "unenhanced_sommerfeld_coefficient_mJ_per_K2_per_mol_of_atoms": 0.4, "density_g_per_cm3": 4.45, "volume_Å3_per_atom": 26.48, "magnetic_order": "none", "formation_energy_with_spin_orbit_eV_per_atom": -0.457, "band_gap_with_spin_orbit_eV": 0.0, "states_at_fermi_level_with_spin_orbit_per_eV_per_atom": 0.17, "dimensions_of_bonding": 3, "is_polar": false, "nearest_neighbours_Å": {"Mg–Sn": 2.81, "La–Sn": 3.49}, "neighbours": {"La": "6 Sn at 3.49 Å and 9 Mg (3 at 3.59 and 6 at 3.86 Å)", "Mg1": "2 Sn at 2.83 Å, 6 Mg (2 at 2.95 and 4 at 3.13 Å) and 2 La at 3.59 Å", "Mg2": "3 Sn (1 at 2.81 and 2 at 3.01 Å), 4 Mg at 3.13 Å and 4 La at 3.86 Å", "Sn": "5 Mg (1 at 2.81, 2 at 2.83 and 2 at 3.01 Å) and 4 La at 3.49 Å"}, "lowest_mixture_of_other_formulas": [{"formula": "La4Mg7Sn6", "space_group": "C2/m", "share_of_atoms": 0.773, "formation_energy_eV_per_atom": -0.622, "structure_is_by_analogy": true}, {"formula": "Mg", "share_of_atoms": 0.227}], "energy_above_that_mixture_meV_per_atom": 25}, "structure": {"cell": {"a": 8.585, "c": 4.563}, "sites": [["La", "2c", "1/3", "2/3", 0], ["Mg", "3f", 0.1982, 0, 0], ["Mg", "3g", 0.7191, 0, 0.5], ["Sn", "3g", 0.3924, 0, 0.5]], "relaxed_in": "r²SCAN", "before_relaxation": {"source": "a calculated one from the Open Quantum Materials Database", "space_group": "P-62m", "cell": {"a": 8.582, "c": 4.565}, "sites": [["La", "2c", "1/3", "2/3", 0], ["Mg", "3f", 0.1986, 0, 0], ["Mg", "3g", 0.723, 0, 0.5], ["Sn", "3g", 0.3956, 0, 0.5]]}}, "notes_on_the_results": {"notes": ["The relaxed crystal is itself among the listed phases, one from OQMD.", "No moments survive from a start with parallel spins.", "Its electrons could fill whole bands, but these overlap the next by at least 0.71 eV."]}, "run_times": {"relaxation_and_ground_state": ["The learned potential PET-MAD, first guess at the structure, which DFT may not use (11 atoms): 12 s on 4 vCPUs (AMD EPYC).", "r²SCAN single point, 4 runs (11 atoms): from 12 s (128 k-points, light settings) to 30 s (396 k-points) on 4 vCPUs (Intel Xeon 6975P-C), summing to 86 s.", "r²SCAN relaxation (11 atoms, 200 k-points, 4 steps): 10 s on 16 vCPUs (AMD EPYC).", "r²SCAN single point with band energies (11 atoms, 225 k-points, bands at 98 k-points): 41 s on 4 vCPUs (Intel Xeon 6975P-C).", "r²SCAN single point with density of states (11 atoms, 112 k-points, 896-point k-mesh for the density of states): 49 s on 4 vCPUs (Intel Xeon Platinum 8259CL).", "r²SCAN+SOC single point with density of states (11 atoms, 112 k-points, 896-point k-mesh for the density of states): 37 s on 16 vCPUs (AMD EPYC).", "Together these used 25 vCPU-minutes."]}}